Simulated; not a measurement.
{"formula": "C14H9ClN4O2", "space_group": "P2_1", "property": "electric field gradients and quadrupole couplings", "method": {"name": "r²SCAN+rVV10", "program": "dft", "known_error": "In our tests on 74 crystals, 83 quadrupole couplings of various elements lay typically 10% from the measured ones, and within 25% four times in five, though small ones can be far off."}, "notes": ["The gradients are for atoms at rest. Vzz is the tensor's principal value of largest size. A coupling is the size of eQVzz/h, for the isotope's tabulated quadrupole moment Q (Stone, IAEA, INDC(NDS)-0833, 2021). A site's number counts its element's sites in the structure's order.", "Our tests had no ²H, and no ¹⁴N in a molecule. Where water or a CH₃, NH₃ or NH₄ group turns, a measured coupling is an average, and can be far smaller.", "The remaining notes are on the crystal's structure and ground state.", "In a crystal of molecules, the gap in r²SCAN+rVV10 was typically 35 to 45% narrower than by G₀W₀ in our tests."], "caution": "Some of these results are doubtful; see the notes after them.", "structure": {"cell": {"a": 7.533, "b": 6.809, "c": 12.357, "beta": 91.23}, "sites": [["C", "2a", 0.0252, -0.0019, 0.3747], ["C", "2a", 0.0855, 0.3951, 0.1375], ["C", "2a", 0.0751, 0.0728, 0.4755], ["C", "2a", 0.145, 0.393, 0.032], ["C", "2a", 0.152, 0.958, 0.2979], ["C", "2a", 0.1973, 0.4419, 0.2248], ["C", "2a", 0.2526, 0.1095, 0.5], ["C", "2a", 0.3222, 0.441, 0.0127], ["C", "2a", 0.3294, 0, 0.3201], ["C", "2a", 0.3733, 0.4885, 0.2048], ["C", "2a", 0.3775, 0.0769, 0.4212], ["C", "2a", 0.3892, 0.4359, 0.9032], ["C", "2a", 0.4351, 0.4892, 0.0999], ["C", "2a", 0.4503, 1.0005, 0.1351], ["H", "2a", -0.0253, 0.1036, 0.5346], ["H", "2a", 0.0562, 0.3538, 0.9654], ["H", "2a", 0.113, 0.4691, 0.6446], ["H", "2a", 0.1135, 0.8925, 0.221], ["H", "2a", 0.1479, 0.4394, 0.3065], ["H", "2a", 0.2956, 0.1687, 0.5777], ["H", "2a", 0.3382, 0.0741, 0.0979], ["H", "2a", 0.4626, 0.5214, 0.2722], ["H", "2a", 0.4269, 0.0231, 0.9139], ["O", "2a", 0.3623, 0.7337, 0.622], ["O", "2a", 0.3774, 0.5931, 0.465], ["N", "2a", 0.2945, 0.3583, 0.818], ["N", "2a", 0.3861, 0.3716, 0.7308], ["N", "2a", 0.4398, 0.6378, 0.5543], ["N", "2a", 0.4578, 0.9595, 0.2419], ["Cl", "2a", 0.1334, 0.8341, 0.8381]], "relaxed_in": "r²SCAN+rVV10", "starting_structure": "a measured one from the Crystallography Open Database"}, "values": {"sites": {"C1": {"Vzz_1e21_V_per_m2": 3.66, "asymmetry": 0.14}, "C2": {"Vzz_1e21_V_per_m2": -3.57, "asymmetry": 0.55}, "C3": {"Vzz_1e21_V_per_m2": 3.15, "asymmetry": 0.09}, "C4": {"Vzz_1e21_V_per_m2": 2.25, "asymmetry": 0.16}, "C5": {"Vzz_1e21_V_per_m2": 2.63, "asymmetry": 0.36}, "C6": {"Vzz_1e21_V_per_m2": 2.51, "asymmetry": 0.29}, "C7": {"Vzz_1e21_V_per_m2": 3.3, "asymmetry": 0.38}, "C8": {"Vzz_1e21_V_per_m2": 2.49, "asymmetry": 0.53}, "C9": {"Vzz_1e21_V_per_m2": -2.59, "asymmetry": 0.51}, "C10": {"Vzz_1e21_V_per_m2": 3.33, "asymmetry": 0.1}, "C11": {"Vzz_1e21_V_per_m2": 2.64, "asymmetry": 0.98}, "C12": {"Vzz_1e21_V_per_m2": -1.44, "asymmetry": 0.44}, "C13": {"Vzz_1e21_V_per_m2": 2.71, "asymmetry": 0.15}, "C14": {"Vzz_1e21_V_per_m2": -2.46, "asymmetry": 0.19}, "H1": {"Vzz_1e21_V_per_m2": 2.86, "asymmetry": 0.05, "isotope": "2H", "quadrupole_coupling_size_MHz": 0.198, "highest_NQR_line_MHz": 0.151}, "H2": {"Vzz_1e21_V_per_m2": 2.9, "asymmetry": 0.06, "isotope": "2H", "quadrupole_coupling_size_MHz": 0.2, "highest_NQR_line_MHz": 0.153}, "H3": {"Vzz_1e21_V_per_m2": 2.82, "asymmetry": 0.05, "isotope": "2H", "quadrupole_coupling_size_MHz": 0.195, "highest_NQR_line_MHz": 0.149}, "H4": {"Vzz_1e21_V_per_m2": 2.88, "asymmetry": 0.06, "isotope": "2H", "quadrupole_coupling_size_MHz": 0.199, "highest_NQR_line_MHz": 0.152}, "H5": {"Vzz_1e21_V_per_m2": 2.89, "asymmetry": 0.06, "isotope": "2H", "quadrupole_coupling_size_MHz": 0.2, "highest_NQR_line_MHz": 0.153}, "H6": {"Vzz_1e21_V_per_m2": 2.72, "asymmetry": 0.07, "isotope": "2H", "quadrupole_coupling_size_MHz": 0.188, "highest_NQR_line_MHz": 0.144}, "H7": {"Vzz_1e21_V_per_m2": 2.92, "asymmetry": 0.09, "isotope": "2H", "quadrupole_coupling_size_MHz": 0.202, "highest_NQR_line_MHz": 0.156}, "H8": {"Vzz_1e21_V_per_m2": 2.84, "asymmetry": 0.05, "isotope": "2H", "quadrupole_coupling_size_MHz": 0.196, "highest_NQR_line_MHz": 0.15}, "H9": {"Vzz_1e21_V_per_m2": 2.87, "asymmetry": 0.07, "isotope": "2H", "quadrupole_coupling_size_MHz": 0.198, "highest_NQR_line_MHz": 0.152}, "O1": {"Vzz_1e21_V_per_m2": -22.5, "asymmetry": 0.59, "isotope": "17O", "quadrupole_coupling_size_MHz": 13.9, "highest_NQR_line_MHz": 3.93}, "O2": {"Vzz_1e21_V_per_m2": -22.3, "asymmetry": 0.64, "isotope": "17O", "quadrupole_coupling_size_MHz": 13.8, "highest_NQR_line_MHz": 3.89}, "N1": {"Vzz_1e21_V_per_m2": -9.5, "asymmetry": 0.17, "isotope": "14N", "quadrupole_coupling_size_MHz": 4.69, "highest_NQR_line_MHz": 3.72}, "N2": {"Vzz_1e21_V_per_m2": 8.32, "asymmetry": 0.98, "isotope": "14N", "quadrupole_coupling_size_MHz": 4.11, "highest_NQR_line_MHz": 4.09}, "N3": {"Vzz_1e21_V_per_m2": -2.14, "asymmetry": 0.19, "isotope": "14N", "quadrupole_coupling_size_MHz": 1.06, "highest_NQR_line_MHz": 0.843}, "N4": {"Vzz_1e21_V_per_m2": -5.82, "asymmetry": 0.42, "isotope": "14N", "quadrupole_coupling_size_MHz": 2.87, "highest_NQR_line_MHz": 2.46}, "Cl": {"Vzz_1e21_V_per_m2": 35.2, "asymmetry": 0.12, "Vzz_axis": "towards a neighbouring C", "isotope": "35Cl", "quadrupole_coupling_size_MHz": 69.5, "highest_NQR_line_MHz": 34.9}}}, "ground_state": {"method": "r²SCAN+rVV10", "program": "dft", "energy_above_hull_meV_per_atom": 420, "magnetic_order": "none"}, "notes_on_the_results": {"notes": ["Among the atoms of Cl, Vzz lies along 2 different directions.", "By Löwdin's projections, Cl's p orbital along the axis of Vzz holds 1.27 electrons, and the two across it 1.94 each on average. These counts move charge from anions to cations, so they compare only between sites with like neighbours, and to about 0.03 electron. In our tests such counts followed large changes of a gradient, but not always those of about 10%.", "Where the asymmetry is near 1, Vzz's sign and axis say little.", "The remaining notes are on the crystal's structure and ground state.", "Its volume ends 7% smaller than in the measured structure from which it began. The calculation leaves out thermal and zero-point expansion."]}, "run_times": {"this_property": ["r²SCAN+rVV10 single point with electric field gradients (60 atoms, 64 k-points): 29 s on 16 vCPUs (AMD EPYC).", "r²SCAN+rVV10 single point (60 atoms, 64 k-points): 48 s on 16 vCPUs (AMD EPYC).", "Together these used 21 vCPU-minutes."]}}